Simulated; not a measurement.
{"series": "Re in the voids of amorphous equal alloys of Zr", "what_changes": "the other metal", "about": "These values are gathered from the members' own records, and the series may have further members that aren't given here. A pair of members is compared in the methods that have both. The methods disagree on it if two put it in opposite orders, each by more than any stated margin, and it's otherwise too close to tell if one is within that margin. Signs are counted likewise. A percentage is null where the mean size is within the margin. Agreement between methods doesn't show that they're right.", "quantities": [{"quantity": "the mean solution energy of an extra atom that was put into a void, against its element, in eV", "methods_and_checks": ["Plane-wave PAW DFT, on paths that a learned potential proposed, in cells of 100 to 120 atoms that learned potentials quenched. The other methods are single points on them, and PBEsol's and RPBE's are scaled to their own volumes. This missed its check. In 16 scored cases in glasses of metals alone, the main method's mean barrier was on average 48% from the measured activation energy of diffusion (Hahn et al., 1987; Dörner and Mehrer, 1991; Sharma et al., 1994; Faupel et al., 2003; Rigoni et al., 2024), and too low in all, where our mark was 20%. So these single hops' barriers and rates shouldn't be taken for those of long-range diffusion. Changes between guests in one glass were off by a mean of 0.18 eV, or 65% of their measured size, and 8 of the 8 over 0.3 eV had the right sign. Ag's mean barrier in CuZr was 32% over a doubtful measurement that we had set aside beforehand. No solution energy was checked. Sites differ, so in nitrides and carbides a case's mean solution energy has a standard error of about 0.24 eV (34% of its typical size), and its mean barrier one of 0.23 eV (18%). In other hosts those are 0.16 eV (26%) and 0.18 eV (16%)."], "members": [{"member": "amorphous Co₅₀Zr₅₀"}, {"member": "amorphous Ni₅₀Zr₅₀", "note": "In 3 of 6 places it took a host atom's site. Its record has doubts on 2 of 6 places.", "r²SCAN": 0.45, "PBEsol": 0.5, "RPBE": 0.47}, {"member": "amorphous Cu₅₀Zr₅₀", "note": "In 1 of 6 places it took a host atom's site.", "r²SCAN": 0.22, "PBEsol": 0.32, "RPBE": 0.24}, {"member": "amorphous Ru₅₀Zr₅₀", "note": "In 1 of 6 places it took a host atom's site.", "r²SCAN": 0.65, "PBEsol": 0.57, "RPBE": 0.61}]}, {"quantity": "the mean barrier of the lowest single hop that was found from where it came to rest, in eV", "methods_and_checks": ["Plane-wave PAW DFT, on paths that a learned potential proposed, in cells of 100 to 120 atoms that learned potentials quenched. The other methods are single points on them, and PBEsol's and RPBE's are scaled to their own volumes. This missed its check. In 16 scored cases in glasses of metals alone, the main method's mean barrier was on average 48% from the measured activation energy of diffusion (Hahn et al., 1987; Dörner and Mehrer, 1991; Sharma et al., 1994; Faupel et al., 2003; Rigoni et al., 2024), and too low in all, where our mark was 20%. So these single hops' barriers and rates shouldn't be taken for those of long-range diffusion. Changes between guests in one glass were off by a mean of 0.18 eV, or 65% of their measured size, and 8 of the 8 over 0.3 eV had the right sign. Ag's mean barrier in CuZr was 32% over a doubtful measurement that we had set aside beforehand. No solution energy was checked. Sites differ, so in nitrides and carbides a case's mean solution energy has a standard error of about 0.24 eV (34% of its typical size), and its mean barrier one of 0.23 eV (18%). In other hosts those are 0.16 eV (26%) and 0.18 eV (16%)."], "members": [{"member": "amorphous Co₅₀Zr₅₀"}, {"member": "amorphous Ni₅₀Zr₅₀", "note": "In 3 of 6 places it took a host atom's site. Its record has doubts on 2 of 6 places.", "r²SCAN": 1.03, "PBEsol": 1.03, "RPBE": 0.93}, {"member": "amorphous Cu₅₀Zr₅₀", "note": "In 1 of 6 places it took a host atom's site.", "r²SCAN": 0.82, "PBEsol": 0.82, "RPBE": 0.76}, {"member": "amorphous Ru₅₀Zr₅₀", "note": "In 1 of 6 places it took a host atom's site.", "r²SCAN": 1.15, "PBEsol": 1.18, "RPBE": 1.09}]}, {"quantity": "the mean energy at that hop's top, against the guest's element, in eV", "methods_and_checks": ["Plane-wave PAW DFT, on paths that a learned potential proposed, in cells of 100 to 120 atoms that learned potentials quenched. The other methods are single points on them, and PBEsol's and RPBE's are scaled to their own volumes. This missed its check. In 16 scored cases in glasses of metals alone, the main method's mean barrier was on average 48% from the measured activation energy of diffusion (Hahn et al., 1987; Dörner and Mehrer, 1991; Sharma et al., 1994; Faupel et al., 2003; Rigoni et al., 2024), and too low in all, where our mark was 20%. So these single hops' barriers and rates shouldn't be taken for those of long-range diffusion. Changes between guests in one glass were off by a mean of 0.18 eV, or 65% of their measured size, and 8 of the 8 over 0.3 eV had the right sign. Ag's mean barrier in CuZr was 32% over a doubtful measurement that we had set aside beforehand. No solution energy was checked. Sites differ, so in nitrides and carbides a case's mean solution energy has a standard error of about 0.24 eV (34% of its typical size), and its mean barrier one of 0.23 eV (18%). In other hosts those are 0.16 eV (26%) and 0.18 eV (16%)."], "members": [{"member": "amorphous Co₅₀Zr₅₀"}, {"member": "amorphous Ni₅₀Zr₅₀", "note": "In 3 of 6 places it took a host atom's site. Its record has doubts on 2 of 6 places.", "r²SCAN": 1.48, "PBEsol": 1.52, "RPBE": 1.4}, {"member": "amorphous Cu₅₀Zr₅₀", "note": "In 1 of 6 places it took a host atom's site.", "r²SCAN": 1.04, "PBEsol": 1.14, "RPBE": 1.0}, {"member": "amorphous Ru₅₀Zr₅₀", "note": "In 1 of 6 places it took a host atom's site.", "r²SCAN": 1.8, "PBEsol": 1.75, "RPBE": 1.7}]}]}